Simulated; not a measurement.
{"series": "Wet etching of Si(CH₂CH₂CF₃)(OH)₂–OSiH₃, with 3 further water molecules", "what_changes": "the etchant", "about": "These values are gathered from the members' own records, and the series may have further members that aren't given here. A pair of members is compared in the methods that have both. The methods disagree on it if two put it in opposite orders, each by more than any stated margin, and it's otherwise too close to tell if one is within that margin. Signs are counted likewise. A percentage is null where the mean size is within the margin. Agreement between methods doesn't show that they're right.", "quantities": [{"quantity": "the free-energy barrier at 25 °C, in kJ/mol, as the largest rise from the separate reactants, their complex or an intermediate", "methods_and_checks": ["Each cluster is a free molecule, whose name gives the bond that breaks after a dash, or as atoms 1 and 2 of its SMILES, and one step's rate isn't a film's etch rate. The functionals' values are def2-TZVPD single points by PySCF 2.15.1, in SMD water unless another continuum is named, on B3LYP-D4's structures, which a learned potential proposed, and with B3LYP-D4's vibrations. Any CCSD(T) is Psi4 1.11's DLPNO, with MP2's correction to the basis limit and ωB97M-V's solvation. The separate reactants are the cluster alone, and the etchant with its waters, each at 1 mol/L but for water, which is pure. Every method's barrier is along the path whose top is the lowest found by ωB97M-V, though it may start from a minimum beside that path, and every method's highest free energy is on that same path, which needn't be the lowest by the other methods. These calculations missed their check against measurements. ωB97M-V's barriers are 13 kJ/mol (17%) off on average for molecules in water, and order 49 of 53 clearly different pairs rightly, but its differences are about as far off as the measured ones are large. Against films' etch rates it's 27 kJ/mol (30%) off for Si, Ge and their compounds, and 44 (54%) too low for metals' oxides. It orders only 24 of 35 clear pairs of films rightly, and wrongly makes nitride faster than silica in dilute HF, and Ge slower than Si in H₂O₂.", {"for": ["OH⁻", "H₃O⁺ (hydrolysis)", "water, helped by H₃PO₄"], "about": "Water's own path also runs in such a bath, so a barrier above water's doesn't mean that this etchant slows the step."}, {"for": ["H₃O⁺ (hydrolysis)"], "about": "H₃O⁺ has to stay beside the bond, and one of its own few waters attacks, so its barrier is probably higher than in a bath. "}, {"for": ["HF with H₃O⁺"], "about": "The etchant's parts start together, and the cost of bringing them together from a dilute bath is left out."}], "members": [{"member": "water", "note": "Associative.", "ωB97M-V": 103.9, "PBE0-D3(BJ)": 99.4, "r²SCAN-D4": 89.8, "LC-ωPBE-D3(BJ)": 104.5, "ωB97M-V in C-PCM": 109.3}, {"member": "OH⁻", "note": "Associative.", "ωB97M-V": 49.8, "PBE0-D3(BJ)": 59.1, "r²SCAN-D4": 54.3, "LC-ωPBE-D3(BJ)": 53.7, "ωB97M-V in C-PCM": 49.2}, {"member": "H₃O⁺ (hydrolysis)", "note": "Associative.", "PBE0-D3(BJ)": 96.3, "r²SCAN-D4": 92.0, "LC-ωPBE-D3(BJ)": 97.9, "ωB97M-V in C-PCM": 102.5}, {"member": "HF", "note": "Associative.", "ωB97M-V": 62.0, "PBE0-D3(BJ)": 65.7, "r²SCAN-D4": 56.7, "LC-ωPBE-D3(BJ)": 66.8, "ωB97M-V in C-PCM": 71.2}, {"member": "F⁻", "note": "Associative.", "ωB97M-V": 64.1, "PBE0-D3(BJ)": 68.7, "r²SCAN-D4": 57.5, "LC-ωPBE-D3(BJ)": 76.2, "ωB97M-V in C-PCM": 59.6}, {"member": "HF₂⁻", "note": "Associative.", "ωB97M-V": 61.9, "PBE0-D3(BJ)": 69.0, "r²SCAN-D4": 61.0, "LC-ωPBE-D3(BJ)": 71.2, "ωB97M-V in C-PCM": 61.4}, {"member": "HF with H₃O⁺", "note": "Associative. Its zero leaves out the coming together of HF and H₃O⁺ from a dilute bath, whose free energy is +21 kJ/mol by ωB97M-V at 1 mol/L, from three waters round each.", "ωB97M-V": 70.4, "PBE0-D3(BJ)": 75.3, "r²SCAN-D4": 67.7, "LC-ωPBE-D3(BJ)": 76.1, "ωB97M-V in C-PCM": 79.1}, {"member": "H₃PO₄", "note": "Associative. Its record lists a doubt.", "ωB97M-V": 78.0, "PBE0-D3(BJ)": 77.7, "r²SCAN-D4": 72.3, "LC-ωPBE-D3(BJ)": 76.3, "ωB97M-V in C-PCM": 79.3}, {"member": "water, helped by H₃PO₄", "note": "Associative.", "ωB97M-V": 99.0, "PBE0-D3(BJ)": 91.3, "r²SCAN-D4": 82.9, "LC-ωPBE-D3(BJ)": 94.7, "ωB97M-V in C-PCM": 103.9}]}, {"quantity": "the path's highest free energy above the separate reactants at 25 °C, in kJ/mol", "methods_and_checks": ["Each cluster is a free molecule, whose name gives the bond that breaks after a dash, or as atoms 1 and 2 of its SMILES, and one step's rate isn't a film's etch rate. The functionals' values are def2-TZVPD single points by PySCF 2.15.1, in SMD water unless another continuum is named, on B3LYP-D4's structures, which a learned potential proposed, and with B3LYP-D4's vibrations. Any CCSD(T) is Psi4 1.11's DLPNO, with MP2's correction to the basis limit and ωB97M-V's solvation. The separate reactants are the cluster alone, and the etchant with its waters, each at 1 mol/L but for water, which is pure. Every method's barrier is along the path whose top is the lowest found by ωB97M-V, though it may start from a minimum beside that path, and every method's highest free energy is on that same path, which needn't be the lowest by the other methods. These calculations missed their check against measurements. ωB97M-V's barriers are 13 kJ/mol (17%) off on average for molecules in water, and order 49 of 53 clearly different pairs rightly, but its differences are about as far off as the measured ones are large. Against films' etch rates it's 27 kJ/mol (30%) off for Si, Ge and their compounds, and 44 (54%) too low for metals' oxides. It orders only 24 of 35 clear pairs of films rightly, and wrongly makes nitride faster than silica in dilute HF, and Ge slower than Si in H₂O₂.", {"for": ["OH⁻", "H₃O⁺ (hydrolysis)", "water, helped by H₃PO₄"], "about": "Water's own path also runs in such a bath, so a barrier above water's doesn't mean that this etchant slows the step."}, {"for": ["H₃O⁺ (hydrolysis)"], "about": "H₃O⁺ has to stay beside the bond, and one of its own few waters attacks, so its barrier is probably higher than in a bath. "}, {"for": ["HF with H₃O⁺"], "about": "The etchant's parts start together, and the cost of bringing them together from a dilute bath is left out."}], "members": [{"member": "water", "ωB97M-V": 103.9, "PBE0-D3(BJ)": 99.4, "r²SCAN-D4": 89.8, "LC-ωPBE-D3(BJ)": 104.5, "ωB97M-V in C-PCM": 109.3}, {"member": "OH⁻", "ωB97M-V": 43.6, "PBE0-D3(BJ)": 51.2, "r²SCAN-D4": 42.3, "LC-ωPBE-D3(BJ)": 53.7, "ωB97M-V in C-PCM": 39.8}, {"member": "H₃O⁺ (hydrolysis)", "PBE0-D3(BJ)": 96.3, "r²SCAN-D4": 92.0, "LC-ωPBE-D3(BJ)": 97.9, "ωB97M-V in C-PCM": 102.5}, {"member": "HF", "ωB97M-V": 62.0, "PBE0-D3(BJ)": 65.7, "r²SCAN-D4": 56.7, "LC-ωPBE-D3(BJ)": 66.8, "ωB97M-V in C-PCM": 71.2}, {"member": "F⁻", "ωB97M-V": 64.1, "PBE0-D3(BJ)": 68.7, "r²SCAN-D4": 57.5, "LC-ωPBE-D3(BJ)": 76.2, "ωB97M-V in C-PCM": 59.6}, {"member": "HF₂⁻", "ωB97M-V": 61.9, "PBE0-D3(BJ)": 69.0, "r²SCAN-D4": 61.0, "LC-ωPBE-D3(BJ)": 71.2, "ωB97M-V in C-PCM": 61.4}, {"member": "HF with H₃O⁺", "ωB97M-V": 70.4, "PBE0-D3(BJ)": 75.3, "r²SCAN-D4": 67.7, "LC-ωPBE-D3(BJ)": 76.1, "ωB97M-V in C-PCM": 79.1}, {"member": "H₃PO₄", "ωB97M-V": 78.0, "PBE0-D3(BJ)": 77.7, "r²SCAN-D4": 72.3, "LC-ωPBE-D3(BJ)": 76.3, "ωB97M-V in C-PCM": 79.3}, {"member": "water, helped by H₃PO₄", "ωB97M-V": 99.0, "PBE0-D3(BJ)": 91.3, "r²SCAN-D4": 82.9, "LC-ωPBE-D3(BJ)": 94.7, "ωB97M-V in C-PCM": 103.9}]}, {"quantity": "the free energy of the whole reaction with the neutral reagent, between separate molecules with no explicit water at 25 °C, in kJ/mol", "methods_and_checks": ["Each cluster is a free molecule, whose name gives the bond that breaks after a dash, or as atoms 1 and 2 of its SMILES, and one step's rate isn't a film's etch rate. The functionals' values are def2-TZVPD single points by PySCF 2.15.1, in SMD water unless another continuum is named, on B3LYP-D4's structures, which a learned potential proposed, and with B3LYP-D4's vibrations. Any CCSD(T) is Psi4 1.11's DLPNO, with MP2's correction to the basis limit and ωB97M-V's solvation. The separate reactants are the cluster alone, and the etchant with its waters, each at 1 mol/L but for water, which is pure.", "Against eight measured equilibria, ωB97M-V's net reactions are 28 kJ/mol (109%) too favourable for the four in which HF replaces a borate's OH, and 6 (47%) off on average for the rest.", {"for": ["HF"], "about": "Against the NBS tables (Wagman et al., J. Phys. Chem. Ref. Data 11, Suppl. 2, 1982), ωB97M-V in SMD hydrates a lone HF 14 kJ/mol (43%) too weakly, and a water 4 kJ/mol (16%) too strongly, which by itself makes the side with HF too high."}], "members": [{"member": "water", "ωB97M-V": 7.5, "PBE0-D3(BJ)": 8.1, "r²SCAN-D4": 6.4, "LC-ωPBE-D3(BJ)": 9.8, "CCSD(T)": 9.7, "ωB97M-V in C-PCM": 8.1}, {"member": "HF", "ωB97M-V": -30.4, "PBE0-D3(BJ)": -28.3, "r²SCAN-D4": -33.3, "LC-ωPBE-D3(BJ)": -27.0, "CCSD(T)": -28.4, "ωB97M-V in C-PCM": -27.0}, {"member": "H₃PO₄", "ωB97M-V": 10.8, "PBE0-D3(BJ)": 10.4, "r²SCAN-D4": 11.4, "LC-ωPBE-D3(BJ)": 10.5, "CCSD(T)": 11.6, "ωB97M-V in C-PCM": 10.9}], "agreement": {"margin": 4.0, "all methods": {"on_each_member's_sign": {"agree": 3, "disagree": 0}, "on_each_pair's_order": {"agree": 2, "disagree": 0, "too_close_to_tell": 1}}, "PBE0-D3(BJ) against ωB97M-V": {"on_each_member's_sign": {"agree": 3, "disagree": 0}, "on_each_pair's_order": {"agree": 2, "disagree": 0, "too_close_to_tell": 1}, "mean_difference": 0.767, "mean_absolute_difference_as_percent_of_the_mean_size": 6.4, "mean_absolute_difference_in_changes_between_members_as_percent_of_their_mean_size": 6.1}, "r²SCAN-D4 against ωB97M-V": {"on_each_member's_sign": {"agree": 3, "disagree": 0}, "on_each_pair's_order": {"agree": 2, "disagree": 0, "too_close_to_tell": 1}, "mean_difference": -1.13, "mean_absolute_difference_as_percent_of_the_mean_size": 9.4, "mean_absolute_difference_in_changes_between_members_as_percent_of_their_mean_size": 8.5}, "LC-ωPBE-D3(BJ) against ωB97M-V": {"on_each_member's_sign": {"agree": 3, "disagree": 0}, "on_each_pair's_order": {"agree": 2, "disagree": 0, "too_close_to_tell": 1}, "mean_difference": 1.8, "mean_absolute_difference_as_percent_of_the_mean_size": 12.3, "mean_absolute_difference_in_changes_between_members_as_percent_of_their_mean_size": 9.0}, "CCSD(T) against ωB97M-V": {"on_each_member's_sign": {"agree": 3, "disagree": 0}, "on_each_pair's_order": {"agree": 2, "disagree": 0, "too_close_to_tell": 1}, "mean_difference": 1.67, "mean_absolute_difference_as_percent_of_the_mean_size": 10.3, "mean_absolute_difference_in_changes_between_members_as_percent_of_their_mean_size": 3.4}, "ωB97M-V in C-PCM against ωB97M-V": {"on_each_member's_sign": {"agree": 3, "disagree": 0}, "on_each_pair's_order": {"agree": 2, "disagree": 0, "too_close_to_tell": 1}, "mean_difference": 1.37, "mean_absolute_difference_as_percent_of_the_mean_size": 8.4, "mean_absolute_difference_in_changes_between_members_as_percent_of_their_mean_size": 8.0}}}]}